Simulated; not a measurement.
{"formula": "V2GaSn2", "space_group": "Cmce", "property": "electric field gradients and quadrupole couplings", "method": {"name": "r²SCAN", "program": "dft", "known_error": "In our tests on 74 crystals, none a known magnet or with a U, 83 quadrupole couplings lay typically 10% from the measured ones, but small ones can be far off, and in four salts with nearly degenerate d orbitals Fe's Mössbauer splittings were mostly 1.6 to 3 times too large."}, "notes": ["The gradients are for atoms at rest. Vzz is the tensor's principal value of largest size. A coupling is the size of eQVzz/h, for the isotope's tabulated quadrupole moment Q (Stone, IAEA, INDC(NDS)-0833, 2021). A site's number counts its element's sites in the structure's order.", "Spin–orbit coupling is left out, which can move the gradients at and beside Sn. In our tests it moved some heavy elements' by next to nothing, and Bi's in Bi₂Se₃ by over half.", "The gradients are those of the magnetic state, whose order, uneven filling of the orbitals or slight distortion can give a site a gradient or an asymmetry that the structure's symmetry forbids. Where it makes a site's atoms differ, the largest is given. An NQR line leaves out the hyperfine field of that order, which would split it.", "The remaining notes are on the crystal's structure and ground state.", "r²SCAN puts grey tin, the reference for Sn, about 0.1 eV per atom too far below white tin, the metal (against the real difference in Mehl et al., arXiv:2010.07168). So a metal's formation energy can be about 0.1 eV too high for each Sn atom, as our fit to measured intermetallics also finds, with a wide scatter. That changes its energy above the hull only where elemental Sn is a competing phase."], "caution": "Some of these results are doubtful; see the notes after them.", "values": {"sites": {"V1": {"Vzz_1e21_V_per_m2": -4.18, "asymmetry": 0.06, "isotope": "51V", "quadrupole_coupling_size_MHz": 5.26, "highest_NQR_line_MHz": 1.13}, "V2": {"Vzz_1e21_V_per_m2": 3.17, "asymmetry": 0.89, "isotope": "51V", "quadrupole_coupling_size_MHz": 3.99, "highest_NQR_line_MHz": 0.781}, "Ga": {"Vzz_1e21_V_per_m2": 13.7, "asymmetry": 0.46, "Vzz_axis": "at 87° to its shortest bond (to V)", "isotope": "69Ga", "quadrupole_coupling_size_MHz": 56.6, "highest_NQR_line_MHz": 29.3}, "Sn1": {"Vzz_1e21_V_per_m2": 22.0, "asymmetry": 0.51}, "Sn2": {"Vzz_1e21_V_per_m2": -21.0, "asymmetry": 0.29}}}, "structure": {"cell": {"a": 5.613, "b": 18.791, "c": 6.761}, "sites": [["V", "8e", 0.25, 0.1586, 0.25], ["V", "8f", 0, 0.0747, 0.5249], ["Ga", "8e", 0.25, 0.0158, 0.25], ["Sn", "8f", 0, 0.1102, 0.9224], ["Sn", "8f", 0, 0.2221, 0.5746]], "relaxed_in": "r²SCAN", "starting_structure": "a measured one from the Crystallography Open Database"}, "ground_state": {"method": "r²SCAN", "program": "dft", "energy_above_hull_meV_per_atom": 31, "magnetic_order": "antiferromagnetic"}, "notes_on_the_results": {"notes": ["By Löwdin's projections, Ga's p orbital along the axis of Vzz holds 0.58 electrons, and the two across it 0.86 each on average. These counts move charge from anions to cations, so they compare only between sites with like neighbours, and to about 0.03 electron. In our tests such counts followed large changes of a gradient, but not always those of about 10%.", "At V1, V2, Sn1 and Sn2, a coarser mesh of k-points may change the gradient by up to a quarter, or by 0.04 × 10²¹ V/m² where it is small.", "Where the asymmetry is near 1, Vzz's sign and axis say little.", "The remaining notes are on the crystal's structure and ground state.", "Only some starts reach its moments, and DFT often gives such a metal moments that the real one lacks, so this one's may not be real."]}, "run_times": {"this_property": ["r²SCAN single point with electric field gradients, 2 runs (20 atoms, spin-polarised): 2.3 min (270 k-points) and 6.7 min (576 k-points) on 16 vCPUs (AMD EPYC).", "r²SCAN single point (20 atoms, 270 k-points, spin-polarised): 3.4 min on 16 vCPUs (AMD EPYC).", "Together these used 3.3 vCPU-hours."]}}